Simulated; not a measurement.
{"formula": "SbSI", "space_group": "Pnma", "property": "Mössbauer parameters", "of": {"nucleus": "121Sb"}, "method": {"name": "r²SCAN+rVV10", "program": "dft", "known_error": "In our tests its isomer shifts missed 16 measured ones by 0.5 mm/s on average, and its quadrupole couplings missed 83 measured ones of various elements, three of them Sb's, by 10% in the median."}, "notes": ["The parameters are for atoms at rest. Velocities are for the γ ray of 37.13 keV. The coupling is eQVzz, for the ground level's tabulated quadrupole moment Q of −543 mb (Stone, IAEA, INDC(NDS)-0833, 2021).", "The isomer shift is against InSb, from the density at the nucleus by a straight line that is fitted to the measured shifts of 16 sites. In our tests that line put InSb itself at +0.47 mm/s, and not at zero. How well it ranks similar crystals hasn't been tested.", "Spin–orbit coupling is left out, which can move the gradients at and beside Sb and I. In our tests it moved some heavy elements' by next to nothing, and Bi's in Bi₂Se₃ by over half.", "The remaining notes are on the crystal's structure and ground state.", "The gap in r²SCAN+rVV10 is typically 20 to 30% too narrow, by our tests.", "With spin–orbit coupling a gap in r²SCAN+rVV10 is usually too narrow, so it needn't be nearer the real one than the gap without."], "caution": "The crystal's structure or ground state is in some doubt; see the notes after the results.", "values": {"sites": {"Sb": {"isomer_shift_mm_per_s": -6.4, "quadrupole_coupling_mm_per_s": 8.79, "Vzz_1e21_V_per_m2": -20.0, "asymmetry": 0.09, "Vzz_axis": "towards a neighbouring S"}}}, "structure": {"cell": {"a": 8.635, "b": 4.087, "c": 10.226}, "sites": [["Sb", "4c", 0.1172, 0.25, 0.1241], ["S", "4c", 0.3458, 0.25, 0.455], ["I", "4c", 0.0094, 0.25, 0.673]], "relaxed_in": "r²SCAN+rVV10", "starting_structure": "a calculated one from the Materials Project"}, "ground_state": {"method": "r²SCAN+rVV10", "program": "dft", "energy_above_hull_meV_per_atom": 0, "magnetic_order": "none"}, "notes_on_the_results": {"notes": ["By Löwdin's projections, Sb's valence shell holds 1.90 s and 2.39 p electrons, of which the p orbital along the axis of Vzz holds 0.87 electrons, and the two across it 0.76 each on average. These counts move charge from anions to cations, so they compare only between sites with like neighbours, and to about 0.03 electron. In our tests an imbalance of under 0.2 electron followed the gradient poorly. In a few test crystals an s electron was worth about −19 mm/s of shift, and a p electron +1.", "The remaining notes are on the crystal's structure and ground state.", "The crystal's relaxation began in space group Pna2_1 with 12 atoms in the primitive cell, and ended within 0.03 Å of the higher symmetry of space group Pnma.", "Only estimates put some other structures of this formula higher, so one may still be lower. They rest on stored DFT results in the DFT code's r²SCAN, shifted by a fit to the scale of the DFT code's r²SCAN+rVV10. Only the shift depends on structures that a learned potential relaxed."]}, "run_times": {"this_property": ["r²SCAN+rVV10 single point with electric field gradients (12 atoms, 120 k-points): 29 s on 4 vCPUs (AMD EPYC).", "r²SCAN+rVV10 single point (12 atoms, 120 k-points): 39 s on 4 vCPUs (AMD EPYC).", "Together these used 4.5 vCPU-minutes."]}}